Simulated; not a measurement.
{"formula": "WFePd6", "space_group": "P4/mmm", "property": "plasma frequency and Fermi velocity", "method": {"name": "r²SCAN", "program": "The DFT code and BoltzTraP2 26.3.1", "known_error": "In our tests on 28 metals, its plasma frequencies missed the measured ones by 13% in the median and were mostly too high, most of all in the magnets Fe and FeSn, at 1.7 and 2.6 times the measured."}, "notes": ["BoltzTraP2 interpolated the bands from 7356 irreducible k-points. The sums over the Fermi surface are at 300 K, without spin–orbit coupling. The plasma frequency is Drude's, unscreened. All electrons are taken to have one mean free path λ, which isn't calculated. Correlations that make electrons heavier are left out.", "These are the figures of the magnetic order that is given, and can change much with that order.", "The remaining notes are on the crystal's structure and ground state.", "r²SCAN puts the magnetic metals Cr, Fe and Co too low in energy beside many of their compounds, so one that has been made can seem unstable, most of all where that element is among its competing phases.", "r²SCAN can give a metal moments that are too large, or that the real one lacks, and can choose the wrong order."], "caution": "The crystal's structure or ground state is in some doubt; see the notes after the results.", "values": {"plasma_frequency_eV": 2.34, "rms_fermi_velocity_1e5_m_per_s": 2.5, "resistivity_times_mean_free_path_1e-16_ohm_m2": 25.8, "lowest_plasma_frequency_eV": 1.74, "highest_plasma_frequency_eV": 2.59, "resistivity_times_mean_free_path_along_best_axis_1e-16_ohm_m2": 21.2, "resistivity_times_mean_free_path_along_worst_axis_1e-16_ohm_m2": 45.6}, "structure": {"cell": {"a": 3.884, "c": 7.778}, "sites": [["W", "1a", 0, 0, 0], ["Fe", "1b", 0, 0, 0.5], ["Pd", "1c", 0.5, 0.5, 0], ["Pd", "1d", 0.5, 0.5, 0.5], ["Pd", "4i", 0, 0.5, 0.2454]], "relaxed_in": "r²SCAN", "starting_structure": "a calculated one from the Alexandria database"}, "ground_state": {"method": "r²SCAN", "program": "dft", "energy_above_hull_meV_per_atom": 59, "magnetic_order": "antiferromagnetic"}, "notes_on_the_results": {"notes": ["The plasma frequency is 2.59 eV in the ab plane and 1.74 along c, with a root mean square of 2.34. On their own k-mesh, these sums have 0.49 states per eV and atom at the Fermi level.", "The resistivity times λ is 21.2 × 10⁻¹⁶ Ω m² in the ab plane and 45.6 along c, with a harmonic mean of 25.8.", "The remaining notes are on the crystal's structure and ground state.", "In its magnetic order, a distortion strains the crystal by up to 0.6%, which is averaged out in the structure that is given."]}, "run_times": {"this_property": ["r²SCAN single point with band energies, 50 runs (16 atoms, 400 k-points, spin-polarised): from 29 s (bands at 63 k-points) to 3.6 min (bands at 320 k-points) on 16 vCPUs, summing to 85 min.", "BoltzTraP2, band interpolation and Boltzmann transport, 5 runs (16 atoms): from 5 s (18 bands, 63 irreducible k-points) to 60 s (22 bands, 2,673 irreducible k-points) on 4 vCPUs, summing to 87 s.", "BoltzTraP2, band interpolation and Boltzmann transport (16 atoms, 22 bands, 7,356 irreducible k-points): 3.2 min on 32 vCPUs (Intel Xeon).", "Together these used 25 vCPU-hours."]}}